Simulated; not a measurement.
{"formula": "Ti2AsTe6", "space_group": "C2/m", "property": "electric field gradients and quadrupole couplings", "method": {"name": "r²SCAN+rVV10", "program": "dft", "known_error": "In our tests on 74 crystals, 83 quadrupole couplings of various elements lay typically 10% from the measured ones, and within 25% four times in five, though small ones can be far off."}, "notes": ["The gradients are for atoms at rest. Vzz is the tensor's principal value of largest size. A coupling is the size of eQVzz/h, for the isotope's tabulated quadrupole moment Q (Stone, IAEA, INDC(NDS)-0833, 2021). A site's number counts its element's sites in the structure's order.", "Spin–orbit coupling is left out, which can move the gradients at and beside Te. In our tests it moved some heavy elements' by next to nothing, and Bi's in Bi₂Se₃ by over half."], "caution": "Some of these results are doubtful; see the notes after them.", "values": {"sites": {"Ti": {"Vzz_1e21_V_per_m2": -1.93, "asymmetry": 0.8, "isotope": "49Ti", "quadrupole_coupling_size_MHz": 11.6, "highest_NQR_line_MHz": 2.31}, "As": {"Vzz_1e21_V_per_m2": 4.33, "asymmetry": 0.79, "Vzz_axis": "at 51° to its shortest bond (to Te)", "isotope": "75As", "quadrupole_coupling_size_MHz": 32.5, "highest_NQR_line_MHz": 17.9}, "Te1": {"Vzz_1e21_V_per_m2": 22.1, "asymmetry": 0.86}, "Te2": {"Vzz_1e21_V_per_m2": -9.7, "asymmetry": 0.45}, "Te3": {"Vzz_1e21_V_per_m2": -35.0, "asymmetry": 0.29}}}, "structure": {"cell": {"a": 17.802, "b": 3.765, "c": 7.989, "beta": 105.05}, "sites": [["Ti", "4i", 0.329, 0, 0.6505], ["As", "2a", 0, 0, 0], ["Te", "4i", 0.1657, 0, 0.094], ["Te", "4i", 0.1695, 0, 0.6029], ["Te", "4i", 0.4894, 0, 0.7283]], "relaxed_in": "r²SCAN+rVV10", "starting_structure": "a calculated one from the Alexandria database"}, "ground_state": {"method": "r²SCAN+rVV10", "program": "dft", "energy_above_hull_meV_per_atom": 47, "magnetic_order": "none"}, "notes_on_the_results": {"notes": ["By Löwdin's projections, As's p orbital along the axis of Vzz holds 0.97 electrons, and the two across it 1.03 each on average. These counts move charge from anions to cations, so they compare only between sites with like neighbours, and to about 0.03 electron. In our tests an imbalance of under 0.2 electron followed the gradient poorly.", "At Ti, Te1, Te2 and Te3, a coarser mesh of k-points may change the gradient by up to a quarter, or by 0.04 × 10²¹ V/m² where it is small.", "Where the asymmetry is near 1, Vzz's sign and axis say little."]}, "run_times": {"this_property": ["r²SCAN+rVV10 single point with electric field gradients, 2 runs (9 atoms): 26 s (756 k-points) and 46 s (1,728 k-points) on 16 vCPUs (AMD EPYC).", "r²SCAN+rVV10 single point (9 atoms, 405 k-points): 25 s on 16 vCPUs (AMD EPYC).", "Together these used 26 vCPU-minutes."]}}